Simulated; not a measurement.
{"formula": "La2Ni4BiAs3", "space_group": "P-4m2", "property": "relaxed structure and formation energy", "method": {"name": "r²SCAN", "program": "our DFT code", "known_error": "On compounds other than oxides and halides in our tests, it missed measured formation enthalpies by 0.06 eV per atom and volumes by 1.6% on average. Its competing phases and elements may have used any of our builds. Put on one zero, their energies agreed within 0.13 meV per atom in nine of ten, but about one magnetic run in fifty ended in another state."}, "notes": ["A learned potential took the relaxation's first steps, and DFT finished it. No distortion of lower symmetry was looked for, except any that an order of spins or orbitals brings, so the crystal may be unstable against one.", "The values with spin–orbit coupling rest on a further run, with no atom moved. All the others leave it out. In our tests on six compounds, our DFT code and VASP differed by 0.01 eV per atom on average in the coupling's effect on the formation energy.", "The hull is built from a list of measured and predicted phases of these elements, in the same method. Most of those were relaxed by a learned potential and then loosely by DFT, which in a few left the potential's cell as it was.", "In our tests the cohesive energies of 22 transition metals missed by 0.4 eV per atom on average, and a compound carries its elements' errors in proportion.", "Without spin–orbit coupling, which lowers free atoms of Tl, Pb, Bi and Po, the cohesive energy is too high.", "The states at the Fermi level are averaged over about 0.1 eV.", "A label such as Ni1 counts that element's sites, in the structure's order.", "Our list of phases has no other structure of this formula, so none was compared."], "structure": {"cell": {"a": 4.326, "c": 9.759}, "sites": [["La", "2g", 0, 0.5, 0.2276], ["Ni", "1a", 0, 0, 0], ["Ni", "1b", 0.5, 0.5, 0], ["Ni", "2g", 0, 0.5, 0.6372], ["Bi", "1c", 0.5, 0.5, 0.5], ["As", "1d", 0, 0, 0.5], ["As", "2g", 0, 0.5, 0.8788]], "relaxed_in": "r²SCAN", "before_relaxation": {"source": "a calculated one from the Alexandria database", "space_group": "P-4m2", "cell": {"a": 4.32, "c": 9.958}, "sites": [["La", "2g", 0, 0.5, 0.2275], ["Ni", "1a", 0, 0, 0], ["Ni", "1b", 0.5, 0.5, 0], ["Ni", "2g", 0, 0.5, 0.6413], ["Bi", "1c", 0.5, 0.5, 0.5], ["As", "1d", 0, 0, 0.5], ["As", "2g", 0, 0.5, 0.8784]]}}, "values": {"formation_energy_eV_per_atom": -0.748, "energy_above_hull_meV_per_atom": 87, "cohesive_energy_eV_per_atom": 4.49, "band_gap_eV": 0.0, "states_at_fermi_level_per_eV_per_atom": 0.47, "unenhanced_sommerfeld_coefficient_mJ_per_K2_per_mol_of_atoms": 1.12, "density_g_per_cm3": 8.61, "volume_Å3_per_atom": 18.26, "magnetic_order": "none", "formation_energy_with_spin_orbit_eV_per_atom": -0.738, "band_gap_with_spin_orbit_eV": 0.0, "states_at_fermi_level_with_spin_orbit_per_eV_per_atom": 0.49, "dimensions_of_bonding": 3, "is_polar": false, "nearest_neighbours_Å": {"Ni–As": 2.36, "Ni–Bi": 2.54, "La–Ni": 3.1}, "neighbours": {"La": "8 Ni (4 at 3.10 and 4 at 3.33 Å), 7 As (4 at 3.23, 1 at 3.40 and 2 at 3.43 Å) and 2 Bi at 3.43 Å", "Ni1 and Ni2": "4 As at 2.47 Å, 4 Ni at 3.06 Å and 4 La at 3.10 Å [NiAs₄ tetrahedron, angles 103 to 123°]", "Ni3": "3 As (1 at 2.36 and 2 at 2.54 Å), 2 Bi at 2.54 Å and 4 La at 3.33 Å", "Bi": "4 Ni at 2.54 Å, 4 As at 3.06 Å and 4 La at 3.43 Å", "As1": "4 Ni at 2.54 Å, 4 Bi at 3.06 Å and 4 La at 3.43 Å [distorted AsNi₄Bi₄La₄ cuboctahedron]", "As2": "5 Ni (1 at 2.36 and 4 at 2.47 Å) and 5 La (4 at 3.23 and 1 at 3.40 Å)"}, "lowest_mixture_of_other_formulas": [{"formula": "LaNi5As3", "space_group": "Cmcm", "share_of_atoms": 0.45, "formation_energy_eV_per_atom": -0.63, "structure_is_by_analogy": true}, {"formula": "LaAs", "space_group": "Fm-3m", "share_of_atoms": 0.3, "formation_energy_eV_per_atom": -1.838, "structure_is_from": "the Materials Project"}, {"formula": "Ni", "share_of_atoms": 0.15}, {"formula": "Bi", "share_of_atoms": 0.1}], "energy_above_that_mixture_meV_per_atom": 87}, "notes_on_the_results": {"notes": ["Through its 7 As, La shares faces with 2 La and 4 Ni, edges with 6 La, 5 Ni and 2 Bi, and corners with 8 La, 11 Ni and 4 Bi. Through their 4 As, Ni1 and Ni2 each share faces with 4 La, edges with 4 Ni, and corners with 8 La and 8 Ni (Ni–As–Ni 119 to 123°). Through its 3 As, Ni3 shares edges with 5 La and 2 Bi, and corners with 3 La, 10 Ni (Ni–As–Ni 106 to 119°) and 4 Bi. Through its 4 As, Bi shares edges with 4 La, 4 Ni and 4 Bi, and corners with 8 La, 8 Ni and 4 Bi (Bi–As–Bi 180°).", "The formation energy is relative to double hcp La, ferromagnetic fcc Ni, rhombohedral Bi and black As (not its usual form).", "The LaNi₅As₃ in the mixture lies 20 meV per atom below a measured form, which is in space group Pnma (COD 7222508).", "No lower state came from starting with parallel or opposed spins."]}, "run_times": {"relaxation_and_ground_state": ["The learned potential PET-OMat, first guess at the structure, which DFT may not use (10 atoms): 13 s on 4 vCPUs (AMD EPYC).", "Our DFT code, r²SCAN single point, 12 runs (10 atoms): from 15 s (192 k-points, light settings) to 42 s (192 k-points, spin-polarised, light settings) on 4 vCPUs (AMD EPYC), summing to 4.9 min.", "Our DFT code, r²SCAN single point, 2 runs (20 atoms, spin-polarised, light settings): 18 s (98 k-points) and 29 s (128 k-points) on 16 vCPUs (AMD EPYC).", "Our DFT code, r²SCAN relaxation, 2 runs (10 atoms): 14 s (216 k-points, 5 steps) and 16 s (486 k-points, 4 steps) on 16 vCPUs (AMD EPYC).", "Our DFT code, r²SCAN single point with band energies (10 atoms, 256 k-points, bands at 126 k-points): 13 s on 16 vCPUs (AMD EPYC).", "Our DFT code, r²SCAN single point with density of states (10 atoms, 147 k-points, 1,176-point k-mesh for the density of states): 34 s on 4 vCPUs (AMD EPYC).", "Our DFT code, r²SCAN+SOC single point with density of states (10 atoms, 147 k-points, 1,176-point k-mesh for the density of states): 41 s on 16 vCPUs (AMD EPYC).", "Together these used 58 vCPU-minutes."]}}